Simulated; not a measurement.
{"formula": "Fe2Ni", "space_group": "Cmcm", "property": "magnetic moments under pressure", "method": {"name": "r²SCAN, from cells of slightly less and more volume with the shape and atoms relaxed, at 0 K", "program": "dft", "known_error": "In our tests of r²SCAN on three strongly magnetic metals, the net moment's fall with pressure was within 12% of the measured one in two of them, but three times too small in YFe₂, and in 29 crystals whose d ln m/d ln V was 1 or more, another meta-GGA found no magnetic order in half, and typically differed by a factor of two in the rest."}, "notes": ["The remaining notes are on the crystal's structure and ground state.", "r²SCAN puts the magnetic metals Cr, Fe and Co too low in energy beside many of their compounds, so one that has been made can seem unstable, most of all where that element is among its competing phases.", "r²SCAN can give a metal moments that are too large, or that the real one lacks, and can choose the wrong order."], "caution": "The crystal's structure or ground state is in some doubt; see the notes after the results.", "structure": {"cell": {"a": 3.228, "b": 11.513, "c": 3.736}, "sites": [["Fe", "4c", 0, 0.0829, 0.25], ["Fe", "4c", 0, 0.7511, 0.25], ["Ni", "4c", 0, 0.4214, 0.25]], "relaxed_in": "r²SCAN", "starting_structure": "a calculated one from the Alexandria database"}, "values": {"log_moment_slope_with_log_volume": 0.41, "hydrostatic_bulk_modulus_GPa": 185}, "measured": ["Measured on Fe2Ni (alloy, Fm-3m): bulk modulus 101.6 GPa (298 K, adiabatic)."], "ground_state": {"method": "r²SCAN", "program": "dft", "energy_above_hull_meV_per_atom": 37, "magnetic_order": "ferromagnetic"}, "notes_on_the_results": {"notes": ["With 2% less and more volume (steps of 0.02 in ln V), and the shape and atoms relaxed, in the same magnetic order, the pressure changes by +3.84 and −3.58 GPa, which is a bulk modulus of 185 GPa. Each 1% of volume changes a by 0.30%, b by 0.41% and c by 0.28%.", "The integral of the spin density's size, which is 2.45 μB per atom, changes by −0.88% when squeezed and by +0.77% when stretched, so d ln m/d ln V is 0.41. The net moment changes by −0.045 and +0.034 μB per formula unit.", "The remaining notes are on the crystal's structure and ground state.", "Learned potentials relaxed some other structures of this formula and put them higher, and DFT didn't calculate them, so one may still be lower."]}, "run_times": {"this_property": ["r²SCAN relaxation in a fixed cell, 8 runs (6 atoms, 1,200 k-points, spin-polarised): from 13 s (1 step) to 21 s (3 steps) on 16 vCPUs (AMD EPYC), summing to 2.3 min."]}}